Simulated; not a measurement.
{"fragment": "Ti(cyclo[CCHCHCHCH])(CH3)2Cp", "formula": "TiC12H15", "abbreviations": {"Cp": "cyclopentadienyl, C5H5"}, "face": "C49-TiSi₂(021)", "about": "Part of a network of reactions for the thermal atomic layer deposition of TiSi2 on itself. The slab was cut from the crystal at rev-vdW-DF2's lattice (a = 3.537, b = 13.585, c = 3.572 Å), and is 8.6 Å thick, with its lowest 56% of atoms held and Si outermost. In rev-vdW-DF2 it had the lowest surface energy, by only 0.1%, of 34 endings of 9 low-index faces that aren't polar, each in its smallest cell, at chemical potentials midway between those of the film's equilibria with its two neighbouring solids. In rev-vdW-DF2's tests of this slab with Cl, CO and an adatom, a finer k-mesh than the energies' moved an energy of adsorption by up to 0.010 eV (0.7%), a wider cell (where the site was the same) by 0.01 eV (0.8%), and more held layers by 0.04 eV (3.3%), where the percentages are of those energies' mean size. By rev-vdW-DF2's static energies this ending would take up more Si even at the film's Si-poor limit, so a lone fragment here binds to a face that would probably be partly covered. The solid TiSi2 of a cycle's reactions is the usual form, against which this one's static energy is -0.015 eV an atom in rev-vdW-DF2. The film is taken to be this form of the crystal, though it may grow in another, or be amorphous.", "method": "Plane-wave PAW DFT. rev-vdW-DF2 made the structures and vibrations, from starts that learned potentials proposed, and r²SCAN+rVV10, optB88-vdW and RPBE are single points on those structures. optB88-vdW is close kin to rev-vdW-DF2, so their agreement shows little, and RPBE has no dispersion, so it binds large fragments too weakly. A star marks what is adsorbed. Each fragment is alone in its cell on a clean face, where a film that grows is crowded and rough. Energies are electronic, with no zero-point energy unless they say so. The slab is Ti42Si84, with its lowest 70 atoms held, in a cell of 1.90 nm² by 27.5 Å, with a dipole correction. Its k-mesh is 2×2 shifted for structures and 2×2 shifted for energies, which are extrapolated from a Gaussian smearing of 0.2 eV. Each energy had a search for lower electronic states. rev-vdW-DF2's also tested for a magnet, and the other methods have spin only where it found one. Free molecules and solids were relaxed in rev-vdW-DF2 too, in cells and meshes of their own, and each method has one cutoff for them and the slab. Atoms count as bonded within 1.22 times the sum of their covalent radii plus 0.1 Å, and hollows of different stacking aren't told apart. Wavenumbers are with the slab held still, so by the reduced mass the stretch of a bond to one of its atoms is too low, by up to about half where that atom is much the lighter.", "search": "The learned potential PET-MAD relaxed 112 starts, which were made by docking it at random sites. It then tried 96 changes to the lowest. Another learned potential relaxed 144 more starts. DFT relaxed 4 of the proposed structures.", "known_errors": ["Against 9 binding energies of H, O and small molecules on Ru, Rh and Ir, derived from measurements, the mean absolute error was 0.33 eV (29% of the mean size) in rev-vdW-DF2, 0.49 (43%) in r²SCAN+rVV10, 0.33 (29%) in optB88-vdW and 0.29 (25%) in RPBE. In rev-vdW-DF2, all of them were too strong. RPBE's error is mostly that of NH₃ and two alkanes, which it binds too weakly or not at all. In rev-vdW-DF2, 7 differences between them of over 0.2 eV (0.61 on average) were 25% off, and 100% had the right sign. So rev-vdW-DF2 missed our pass mark (0.2 eV and 25%, with differences under 50% off and 85% right in sign). Trends between faces are barely tested. No measured case had a halogen, a precursor or a large ligand, or was on Mo or a compound.", "In all 26 whole reactions that were checked against tabulated enthalpies (of metal halides, carbonyls and RuO₄), all four methods put the way from the gaseous precursor to the film too far uphill, by a mean 1.6 to 1.9 eV a molecule (47% to 57% of the mean size). Their spread doesn't show this error, and how it's shared among the steps is unknown.", "A random 75 early fragments were searched again, about three times as hard and from another seed. In rev-vdW-DF2 that found a state over 0.1 eV lower (3% of a mean formation energy) in 6 of them, by at most 0.8 eV. The larger ones among them had had about 50 to 65 starts on PET-MAD, where later ones have 112."], "first_starts_that_became_something_else_on_PET-MAD": {"Ti(cyclo[CCHCHCHCH])(CH3)(Cp)* + CH3*": 29, "Ti([CH]1[CH][CH][C]([CH]2[CH][CH][CH][CH]2)[CH]1)(CH3)2*": 14, "Ti(MeCp)(CH3)(Cp)*": 9, "Ti(cyclo[CCHCHCHCH])(Cp)* + 2 CH3*": 4, "others": 9}, "formation_energy_eV": {"reaction": "Ti(solid) + 12 CH4(g) → Ti(cyclo[CCHCHCHCH])(CH3)2(Cp)* + 16.5 H2(g)", "rev-vdW-DF2": 10.49, "r²SCAN+rVV10": 11.71, "optB88-vdW": 10.21, "RPBE": 13.85, "range": "3.64 eV, 31% of their mean size (1.50 eV without RPBE)", "signs": "agree"}, "in_rev-vdW-DF2": {"bonded": "C to 1 Si and 1 Ti", "bonds_to_the_slab_Å": {"C20–Si(s)": [1.9], "C20–Ti(s)": [2.66]}, "own_bonds_Å": {"Ti1–C2": 2.16, "Ti1–C6": 2.16, "Ti1–C10": 2.37, "Ti1–C12": 2.36, "C10–C12": 1.42, "Ti1–C14": 2.41, "C12–C14": 1.42, "Ti1–C16": 2.43, "C14–C16": 1.41, "Ti1–C18": 2.41, "C10–C18": 1.42, "C16–C18": 1.42, "Ti1–C20": 2.5, "Ti1–C21": 2.44, "C20–C21": 1.44, "Ti1–C23": 2.39, "C21–C23": 1.41, "Ti1–C25": 2.41, "C23–C25": 1.42, "Ti1–C27": 2.45, "C20–C27": 1.45, "C25–C27": 1.41}, "bader_charge_e": -0.76, "bader_charges_e": {"Ti1": 1.71, "C2": -0.39, "C6": -0.36, "C10": -0.14, "C12": -0.16, "C14": -0.11, "C16": -0.1, "C18": -0.11, "C20": -0.88, "C21": -0.14, "C23": -0.14, "C25": -0.11, "C27": -0.13}, "work_function_eV": {"clean": 4.95, "with_it": 4.55}, "d_band_centre_of_the_bonded_atoms_when_clean_eV": 1.02, "largest_move_of_a_slab_atom_Å": 0.18, "wavenumbers_cm-1": "37 46 48 66 72 80 155 164 175 183 211 221 231 248 252 270 279 296 311 324 397 457 472 509 528 582 593 595 601 655 683 802 806 812 814 829 833 833 836 855 893 896 903 909 1010 1015 1023 1046 1055 1060 1060 1096 1121 1135 1139 1175 1251 1281 1357 1365 1368 1371 1386 1393 1406 1408 1416 1432 1436 2892 2921 2972 2996 3008 3020 3104 3107 3121 3128 3128 3137 3146 3155 3157", "poses_and_their_eV_above_it_on_the_structures_mesh": [["C to 1 Si and 1 Ti", 0.0], ["C to 1 Si", 0.03]], "structure_Å": "Ti1 0.00 0.00 3.47; C2 2.06 0.14 2.83; H3 2.64 0.75 3.54; H4 2.50 -0.87 2.78; H5 2.16 0.61 1.84; C6 0.57 -1.06 5.26; H7 1.21 -1.91 4.98; H8 -0.31 -1.46 5.81; H9 1.13 -0.42 5.95; C10 -1.69 1.55 4.07; H11 -2.73 1.24 4.02; C12 -0.94 2.12 3.00; H13 -1.30 2.32 1.99; C14 0.37 2.38 3.48; H15 1.19 2.81 2.91; C16 0.43 1.96 4.83; H17 1.31 1.98 5.46; C18 -0.84 1.45 5.19; H19 -1.11 1.03 6.16; C20 -0.56 -0.85 1.18; C21 -1.78 -0.63 1.91; H22 -2.54 0.10 1.65; C23 -1.81 -1.49 3.03; H24 -2.61 -1.55 3.76; C25 -0.63 -2.28 3.01; H26 -0.37 -3.06 3.72; C27 0.14 -1.89 1.90; H28 1.12 -2.28 1.63; Ti(s) -1.38 -2.18 -0.97; Si(s) 0.04 0.12 -0.34"}, "run_times": ["a search for a fragment's poses with the learned potential PET-MAD (154 atoms): 1,894 s on 16 vCPUs (Intel Xeon).", "relaxations with a learned potential, and not DFT (154 atoms): 35 s on one shared H100.", "rev-vdW-DF2 relaxation of a slab, 5 runs (126 to 154 atoms): 64 to 1,532 s each on 16 vCPUs (AMD EPYC).", "rev-vdW-DF2 single point on a slab, with a search for lower electronic states, 4 runs (126 to 154 atoms): 142 to 768 s each on 16 vCPUs (AMD EPYC, Intel Xeon).", "r²SCAN+rVV10 single point on a slab, with a search for lower electronic states, 2 runs (126 to 154 atoms): 258 to 318 s each on 16 vCPUs (AMD EPYC, Intel Xeon).", "optB88-vdW single point on a slab, with a search for lower electronic states, 2 runs (126 to 154 atoms): 113 to 140 s each on 16 vCPUs (Intel Xeon).", "RPBE single point on a slab, with a search for lower electronic states, 2 runs (126 to 154 atoms): 38 to 62 s each on 16 vCPUs (AMD EPYC).", "rev-vdW-DF2 force constants of an adsorbate by finite differences in the DFT code, 5 runs (154 atoms): 1,103 to 2,171 s each on 16 vCPUs (AMD EPYC, Intel Xeon)."]}